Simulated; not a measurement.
{"formula": "Ga2(SO4)(TeO3)(OH)2", "space_group": "P2_1/m", "property": "phonon spectrum", "method": {"name": "harmonic phonons by finite displacements in r²SCAN+rVV10", "program": "Our DFT code for the forces and phonopy 4.13 for the interpolation, with our own scripts for the force constants and sums", "known_error": "In our tests of r²SCAN, 11 of 136 crystals with a measured structure had an imaginary mode, and in 7 crystals whose lowest mode was at 20i to 73i cm⁻¹, VASP's lay within 9 cm⁻¹ of it."}, "notes": ["The force constants are from frozen waves at 12 distinct wavevectors, on a superlattice that is at least 13 Å across.", "The LO–TO splitting is from Born charges and ε∞ found by perturbation theory in our DFT code with r²SCAN.", "The optical frequencies at Γ are without the shift of the longitudinal modes.", "The zone's boundary is listed only where a wave doubles the cell.", "The dispersion's lines are in the reciprocal axes of the conventional cell, and run from Γ up to the wave that doubles the primitive cell. A point with * is interpolated, which is least sure for the lowest branches, and can make a real mode imaginary. At ζ = 0 the longitudinal modes have their shift for that direction.", "A negative frequency is an imaginary one.", "Wavevectors q are in the reciprocal axes of the conventional cell.", "The values leave out spin–orbit coupling.", "The remaining notes are on the crystal's structure and ground state.", "The gap in r²SCAN+rVV10 is typically 20 to 30% too narrow, by our tests."], "caution": "Some of these results are doubtful; see the notes after them.", "structure": {"cell": {"a": 5.004, "b": 9.725, "c": 6.938, "beta": 93.86}, "sites": [["Ga", "4f", 0.2422, 0.0771, 0.4438], ["H", "4f", 0.167, -0.0378, 0.7772], ["Te", "2e", 0.8122, 0.25, 0.6955], ["S", "2e", 0.4624, 0.25, 0.0992], ["O", "2e", 0.0722, 0.25, 0.495], ["O", "2e", 0.3887, 0.25, 0.8906], ["O", "2e", 0.7522, 0.25, 0.1382], ["O", "4f", 0.0679, 0.0178, 0.6808], ["O", "4f", 0.3422, 0.1244, 0.1849], ["O", "4f", 0.4031, 0.6103, 0.433]], "relaxed_in": "r²SCAN+rVV10", "starting_structure": "a measured one from the Crystallography Open Database"}, "values": {"has_imaginary_modes": true, "most_imaginary_frequency_cm-1": -37, "most_imaginary_at": "q = (1/2, 0, 1/2)", "highest_frequency_cm-1": 3699, "optical_frequencies_at_gamma_cm-1": [67, 69, 78, 81, 108, 117, 119, 129, 130, 137, 138, 143, 154, 154, 170, 190, 191, 191, 209, 225, 226, 232, 234, 244, 256, 266, 268, 275, 279, 286, 291, 291, 299, 303, 315, 369, 371, 381, 397, 414, 431, 434, 435, 449, 454, 459, 468, 474, 497, 513, 540, 558, 562, 583, 591, 594, 597, 612, 624, 626, 634, 649, 649, 654, 674, 698, 714, 717, 718, 765, 784, 836, 844, 850, 850, 996, 997, 1039, 1071, 1114, 1127, 1193, 1194, 3676, 3678, 3688, 3689], "highest_longitudinal_frequency_at_gamma_cm-1": 3699, "frequencies_at_zone_boundary_cm-1": {"q = (1/2, 0, 1/2)": [-37, -18, 68, 77, 96, 101, 106, 107, 122, 123, 130, 132, 142, 149, 151, 157, 159, 161, 166, 169, 208, 213, 215, 226, 228, 245, 253, 255, 271, 272, 279, 280, 283, 286, 297, 300, 305, 313, 371, 375, 386, 413, 416, 431, 433, 450, 461, 467, 469, 474, 475, 502, 519, 531, 553, 559, 586, 589, 597, 603, 605, 630, 639, 643, 645, 652, 667, 683, 691, 697, 701, 727, 754, 792, 832, 842, 842, 850, 998, 999, 1055, 1057, 1117, 1133, 1214, 1214, 3676, 3678, 3686, 3692], "q = (1/2, 0, 0)": [-24, 2, 68, 95, 96, 108, 109, 115, 120, 123, 140, 141, 145, 146, 149, 157, 157, 162, 166, 170, 199, 207, 218, 231, 241, 244, 246, 258, 260, 263, 274, 280, 283, 285, 286, 308, 313, 315, 370, 376, 381, 412, 423, 431, 438, 446, 451, 461, 462, 474, 480, 510, 522, 531, 555, 558, 590, 598, 604, 606, 607, 630, 638, 642, 649, 650, 667, 671, 678, 711, 721, 728, 754, 786, 835, 839, 843, 856, 997, 999, 1050, 1064, 1115, 1125, 1212, 1223, 3677, 3677, 3688, 3690], "q = (1/2, 1/2, 1/2)": [-22, -22, 77, 77, 90, 90, 120, 120, 127, 127, 137, 137, 142, 142, 146, 146, 154, 154, 174, 174, 198, 198, 230, 230, 246, 246, 251, 251, 264, 264, 274, 274, 286, 286, 295, 295, 320, 320, 372, 372, 402, 402, 427, 427, 429, 429, 463, 463, 470, 470, 492, 492, 529, 529, 556, 556, 586, 586, 598, 598, 625, 625, 642, 642, 647, 647, 684, 684, 688, 688, 701, 701, 782, 782, 836, 836, 848, 848, 998, 998, 1057, 1057, 1125, 1125, 1213, 1213, 3678, 3678, 3689, 3689], "q = (1/2, 1/2, 0)": [4, 4, 82, 82, 96, 96, 123, 123, 128, 128, 138, 138, 146, 146, 149, 149, 155, 155, 171, 171, 211, 211, 228, 228, 236, 236, 248, 248, 252, 252, 272, 272, 291, 291, 301, 301, 318, 318, 370, 370, 402, 402, 428, 428, 434, 434, 455, 455, 465, 465, 498, 498, 532, 532, 555, 555, 591, 591, 604, 604, 625, 625, 639, 639, 649, 649, 673, 673, 690, 690, 717, 717, 778, 778, 838, 838, 848, 848, 998, 998, 1059, 1059, 1120, 1120, 1216, 1216, 3679, 3679, 3688, 3688], "q = (0, 0, 1/2)": [32, 35, 44, 65, 74, 78, 98, 111, 114, 118, 120, 126, 134, 135, 135, 153, 165, 166, 179, 193, 198, 210, 225, 228, 232, 245, 246, 260, 266, 268, 272, 273, 288, 291, 297, 303, 321, 332, 365, 378, 380, 396, 414, 433, 435, 438, 444, 452, 453, 458, 497, 498, 514, 538, 568, 572, 590, 595, 595, 605, 608, 617, 632, 638, 641, 652, 654, 688, 693, 695, 715, 745, 764, 796, 843, 845, 846, 847, 996, 1001, 1052, 1053, 1122, 1167, 1196, 1216, 3676, 3678, 3688, 3693], "q = (0, 1/2, 0)": [39, 39, 47, 47, 80, 80, 105, 105, 113, 113, 133, 133, 136, 136, 146, 146, 160, 160, 187, 187, 206, 206, 223, 223, 239, 239, 251, 251, 270, 270, 277, 277, 293, 293, 295, 295, 318, 318, 370, 370, 393, 393, 419, 419, 434, 434, 453, 453, 469, 469, 480, 480, 547, 547, 561, 561, 587, 587, 594, 594, 615, 615, 647, 647, 652, 652, 685, 685, 707, 707, 716, 716, 779, 779, 846, 846, 851, 851, 996, 996, 1076, 1076, 1121, 1121, 1193, 1193, 3681, 3681, 3689, 3689], "q = (0, 1/2, 1/2)": [46, 46, 63, 63, 85, 85, 102, 102, 113, 113, 124, 124, 132, 132, 145, 145, 161, 161, 186, 186, 209, 209, 222, 222, 232, 232, 246, 246, 266, 266, 276, 276, 290, 290, 309, 309, 329, 329, 371, 371, 392, 392, 419, 419, 437, 437, 449, 449, 460, 460, 486, 486, 545, 545, 565, 565, 589, 589, 597, 597, 610, 610, 647, 647, 651, 651, 679, 679, 692, 692, 706, 706, 792, 792, 844, 844, 847, 847, 998, 998, 1055, 1055, 1146, 1146, 1200, 1200, 3680, 3680, 3689, 3689]}, "dispersion_cm-1": {"(ζ, 0, 0)": {"ζ = 0": [0, 0, 0, 67, 69, 78, 81, 108, 119, 129, 129, 130, 137, 143, 152, 154, 154, 171, 191, 191, 200, 209, 225, 228, 233, 234, 244, 256, 266, 268, 279, 286, 288, 291, 298, 299, 303, 317, 369, 372, 381, 397, 414, 431, 434, 445, 449, 454, 468, 472, 476, 497, 513, 540, 562, 583, 589, 592, 594, 605, 624, 626, 634, 646, 649, 649, 654, 674, 698, 714, 717, 733, 765, 784, 836, 850, 850, 862, 996, 1000, 1039, 1071, 1114, 1135, 1194, 1218, 3676, 3678, 3688, 3694], "ζ = 1/4": [25, 41, 54, 65, 77, 88, 102, 113, 118, 133, 136, 140, 142, 146, 151, 153, 156, 164, 168, 181, 183, 219, 222, 233, 241, 245, 251, 254, 256, 261, 277, 279, 284, 289, 296, 305, 310, 314, 366, 378, 380, 406, 425, 426, 436, 446, 449, 461, 465, 469, 476, 506, 514, 538, 553, 570, 591, 595, 601, 605, 618, 627, 633, 645, 648, 651, 662, 673, 687, 712, 721, 730, 760, 786, 835, 845, 845, 860, 996, 1000, 1044, 1068, 1115, 1130, 1203, 1221, 3677, 3678, 3688, 3692], "ζ = 11/24*": [-24, 13, 67, 93, 95, 107, 110, 117, 120, 122, 140, 142, 145, 147, 149, 157, 157, 162, 167, 170, 196, 209, 218, 231, 241, 244, 247, 257, 261, 263, 274, 279, 284, 286, 286, 308, 313, 315, 370, 376, 381, 412, 423, 431, 438, 446, 451, 460, 462, 473, 479, 510, 521, 531, 553, 560, 590, 598, 604, 606, 607, 630, 638, 642, 649, 650, 667, 671, 678, 711, 721, 728, 755, 786, 835, 839, 843, 857, 997, 999, 1050, 1064, 1115, 1125, 1212, 1223, 3677, 3677, 3688, 3690], "ζ = 1/2": [-24, 2, 68, 95, 96, 108, 109, 115, 120, 123, 140, 141, 145, 146, 149, 157, 157, 162, 166, 170, 199, 207, 218, 231, 241, 244, 246, 258, 260, 263, 274, 280, 283, 285, 286, 308, 313, 315, 370, 376, 381, 412, 423, 431, 438, 446, 451, 461, 462, 474, 480, 510, 522, 531, 555, 558, 590, 598, 604, 606, 607, 630, 638, 642, 649, 650, 667, 671, 678, 711, 721, 728, 754, 786, 835, 839, 843, 856, 997, 999, 1050, 1064, 1115, 1125, 1212, 1223, 3677, 3677, 3688, 3690]}, "(0, ζ, 0)": {"ζ = 0": [0, 0, 0, 69, 70, 81, 85, 108, 117, 119, 129, 131, 137, 138, 143, 154, 170, 171, 190, 191, 196, 209, 225, 226, 234, 237, 244, 256, 266, 268, 275, 280, 291, 291, 299, 303, 315, 315, 369, 371, 381, 397, 414, 431, 434, 435, 449, 456, 459, 468, 475, 497, 540, 552, 558, 562, 583, 591, 594, 597, 612, 626, 633, 648, 649, 654, 669, 698, 713, 714, 717, 718, 765, 784, 844, 847, 850, 850, 996, 997, 1071, 1084, 1114, 1127, 1193, 1194, 3678, 3684, 3688, 3689], "ζ = 1/4*": [18, 26, 45, 61, 73, 74, 90, 107, 116, 121, 130, 135, 136, 138, 143, 156, 159, 167, 185, 190, 199, 212, 223, 224, 233, 243, 246, 255, 266, 267, 278, 279, 292, 292, 298, 298, 317, 317, 369, 371, 386, 397, 414, 427, 434, 434, 451, 455, 463, 469, 475, 491, 543, 551, 559, 562, 584, 590, 593, 596, 613, 620, 641, 649, 649, 654, 673, 697, 710, 711, 714, 717, 771, 783, 845, 847, 850, 850, 996, 997, 1072, 1081, 1117, 1125, 1193, 1193, 3679, 3683, 3688, 3689], "ζ = 1/2": [39, 39, 47, 47, 80, 80, 105, 105, 113, 113, 133, 133, 136, 136, 146, 146, 160, 160, 187, 187, 206, 206, 223, 223, 239, 239, 251, 251, 270, 270, 277, 277, 293, 293, 295, 295, 318, 318, 370, 370, 393, 393, 419, 419, 434, 434, 453, 453, 469, 469, 480, 480, 547, 547, 561, 561, 587, 587, 594, 594, 615, 615, 647, 647, 652, 652, 685, 685, 707, 707, 716, 716, 779, 779, 846, 846, 851, 851, 996, 996, 1076, 1076, 1121, 1121, 1193, 1193, 3681, 3681, 3689, 3689]}, "(0, 0, ζ)": {"ζ = 0": [0, 0, 0, 67, 69, 78, 81, 108, 118, 119, 129, 130, 137, 138, 143, 154, 154, 174, 191, 191, 194, 209, 225, 231, 233, 234, 244, 256, 266, 268, 279, 286, 289, 291, 299, 303, 304, 319, 369, 381, 381, 397, 414, 431, 434, 439, 449, 454, 465, 468, 492, 497, 513, 540, 562, 565, 583, 594, 595, 600, 613, 624, 626, 634, 649, 649, 654, 674, 703, 714, 717, 752, 765, 784, 836, 845, 850, 850, 996, 1001, 1039, 1071, 1114, 1167, 1194, 1216, 3676, 3678, 3688, 3695], "ζ = 1/4*": [22, 24, 51, 58, 66, 74, 88, 110, 118, 119, 125, 128, 135, 137, 139, 153, 161, 169, 184, 194, 195, 209, 228, 229, 231, 238, 245, 259, 265, 270, 276, 280, 288, 291, 294, 303, 315, 325, 367, 380, 380, 397, 414, 432, 434, 439, 447, 453, 458, 463, 495, 498, 513, 539, 564, 569, 588, 593, 597, 599, 612, 623, 629, 634, 646, 652, 654, 678, 697, 707, 716, 748, 764, 791, 839, 845, 849, 849, 996, 1001, 1042, 1064, 1118, 1167, 1195, 1216, 3676, 3678, 3688, 3694], "ζ = 1/2": [32, 35, 44, 65, 74, 78, 98, 111, 114, 118, 120, 126, 134, 135, 135, 153, 165, 166, 179, 193, 198, 210, 225, 228, 232, 245, 246, 260, 266, 268, 272, 273, 288, 291, 297, 303, 321, 332, 365, 378, 380, 396, 414, 433, 435, 438, 444, 452, 453, 458, 497, 498, 514, 538, 568, 572, 590, 595, 595, 605, 608, 617, 632, 638, 641, 652, 654, 688, 693, 695, 715, 745, 764, 796, 843, 845, 846, 847, 996, 1001, 1052, 1053, 1122, 1167, 1196, 1216, 3676, 3678, 3688, 3693]}}, "density_of_states": {"bin_width_cm-1": 200, "percent_of_modes": [23, 23, 20, 16, 7, 5, 2, 0, 0, 0, 0, 0, 0, 0, 0, 0, 0, 0, 4], "percent_imaginary": 0.4}, "mean_frequency_cm-1": null, "zero_point_energy_meV_per_atom": null, "vibrational_entropy_J_per_K_mol_atoms": null, "isochoric_heat_capacity_J_per_K_mol_atoms": null}, "ground_state": {"method": "r²SCAN+rVV10", "program": "our DFT code", "energy_above_hull_meV_per_atom": 0, "magnetic_order": "none"}, "notes_on_the_results": {"notes": ["There are imaginary modes at 3 of the 12 wavevectors that were calculated. The lowest calculated mode is 37i cm⁻¹ at q = (1/2, 0, 1/2). It has 83% of its kinetic energy on O and 13% on Ga. O moves furthest. So the crystal would distort at 0 K, unless zero-point motion prevents it. Heat can make such a structure stable, which harmonic phonons can't show.", "The sums over the modes don't count as values, since they need every mode to be real. With every imaginary mode, which is 0.4% of all, taken as a real one of the same size, the sums over the zone give a mean frequency of 602 cm⁻¹, a zero-point energy of 111.9 meV per atom, and at 298 K an entropy of 16.7 and a heat capacity of 16.0 J/(K·mol of atoms). The lowest gap in the spectrum runs from 332 to 363 cm⁻¹."]}, "run_times": {"this_property": ["Our DFT code, r²SCAN+rVV10 single point (30 atoms, 32 k-points): 30 s on 4 vCPUs (AMD EPYC).", "Our DFT code, r²SCAN+rVV10 single point, 313 runs: from 7 s (30 atoms, 32 k-points) to 97 s (120 atoms, 8 k-points) on 16 vCPUs, summing to 2.1 h.", "Our DFT code, r²SCAN DFPT permittivity and Born charges with their ground state (30 atoms, 36 k-points, further k-points of its own for the field's response): 21 s on 16 vCPUs (AMD EPYC).", "phonopy, phonon spectrum and thermal properties from given force constants (30 atoms): 9 s on 4 vCPUs (AMD EPYC).", "phonopy, phonon density of states from given force constants (30 atoms): 4 s on 4 vCPUs (AMD EPYC).", "phonopy, phonon dispersion from given force constants (30 atoms): 2 s on 4 vCPUs (AMD EPYC).", "Together these used 34 vCPU-hours."]}}